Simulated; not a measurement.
{"formula": "VCoRhZn", "space_group": "P4mm", "property": "magnetic ground state among collinear orders", "method": {"name": "r²SCAN", "program": "dft", "known_error": "On metals of V to Ni other than oxides and halides in our tests, it told rightly whether a magnet has a net moment or is an antiferromagnet in 82 of 96, made strong magnets' net moments 14% too large on average, and gave moments to 13 of 22 that have no magnetic order. Its competing phases and elements may have used any of our builds. Put on one zero, their energies agreed within 0.13 meV per atom in nine of ten, but about one magnetic run in fifty ended in another state."}, "notes": ["The moments are spins alone, and a site's is that within a sphere whose radius is about 0.4 of its atom's shortest bond.", "r²SCAN puts the magnetic metals Cr, Fe and Co too low in energy beside many of their compounds, so one that has been made can seem unstable, most of all where that element is among its competing phases.", "Plain r²SCAN's moments in the antiferromagnetic metals that we tested were about right where the measured ones are large, but 1 to 2 μB too high where those are about 2 μB or less. Plain r²SCAN also gives moments, small or large, to many metals that have no magnetic order."], "caution": "Some of these results are doubtful; see the notes after them.", "structure": {"cell": {"a": 2.935, "c": 5.902}, "sites": [["V", "1a", 0, 0, 0], ["Co", "1b", 0.5, 0.5, 0.2307], ["Rh", "1b", 0.5, 0.5, 0.7516], ["Zn", "1a", 0, 0, 0.4745]], "relaxed_in": "r²SCAN", "starting_structure": "a calculated one from the Alexandria database"}, "values": {"magnetic_order": "antiferromagnetic", "kind_of_order_is_decided_in_this_method": true, "net_moment_μB_per_formula_unit": 0.0, "site_moments_μB": {"Co": [1.53, -1.53], "Rh": [0.07, -0.07]}, "list_of_orders": [{"order": "the ground state's order (spins opposed in half of the Co–Co pairs at 2.93 Å, all at 4.15 Å and none at 5.89 Å)", "energy_meV_per_magnetic_atom": -36}, {"order": "spins opposed in all of the Co–Co pairs at 2.93 Å, none at 4.15 Å and none at 5.89 Å", "energy_meV_per_magnetic_atom": -21}, {"order": "spins opposed in half of the Co–Co pairs at 2.93 Å, all at 4.15 Å and all at 5.89 Å", "energy_meV_per_magnetic_atom": -8.0}, {"order": "spins opposed in 1/4 of the Co–Co pairs at 2.93 Å, half at 4.15 Å and none at 5.89 Å", "energy_meV_per_magnetic_atom": -2.0}, {"order": "parallel spins", "energy_meV_per_magnetic_atom": 0}]}, "ground_state": {"method": "r²SCAN", "program": "dft", "energy_above_hull_meV_per_atom": 37}, "notes_on_the_results": {"notes": ["By their coarse meshes of k-points, the list's energies can be several meV off.", "Spins are opposed in half of the Co–Co pairs at 2.93 Å and in all at 4.15 Å. The spins form alternating (100) layers, 2.9 Å apart.", "This is the lowest state found from nine collinear starts. The list's distances and energies, per Co, are from rougher runs with fewer k-points, on the structure relaxed from parallel spins. With the two compared states relaxed and with the full k-points, this state lies 35 meV per Co below parallel spins. The list leaves out further states, from +8.9 up.", "In its magnetic order, a distortion strains the crystal by up to 0.3%, which is averaged out in the structure that is given."]}}